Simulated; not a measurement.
{"formula": "MgCu2", "space_group": "Fd-3m", "property": "the elastic constants, and the bulk, shear and Young's moduli", "method": {"name": "small strains, starting from the crystal as relaxed in r²SCAN", "program": "our DFT code", "run_in": "r²SCAN", "as_run": ["The strained cells have a Gaussian smearing of 0.1 eV, on a k-mesh whose supercell is about 100 Å across.", "Our DFT code strained the relaxed crystal, in r²SCAN."], "in_general": "The cell is strained slightly along each independent direction, its atoms are relaxed, and the elastic constants are read from the stresses, in the ground state's own method and magnetic order. The moduli are Hill's means for a dense polycrystal at 0 K. They say how a perfect crystal gives at first, and nothing of when it yields or breaks. Our DFT code, VASP or ABINIT gives the forces and stresses, and our own scripts fit the constants to them. Outside our DFT code they also relax the atoms, and they correct VASP's stress for its cutoff."}, "notes": ["Our DFT code strained the relaxed crystal, in r²SCAN."], "values": {"bulk_modulus_in_GPa": 104, "shear_modulus_in_GPa": 41, "Young's_modulus_in_GPa": 109}, "structure": {"origin_choice": 2, "cell": {"a": 6.957}, "sites": [["Mg", "8a", 0.125, 0.125, 0.125], ["Cu", "16d", 0.5, 0.5, 0.5]], "relaxed_in": "r²SCAN", "starting_structure": "a measured one from the Crystallography Open Database"}, "notes_on_the_results": {"notes": ["Elastic constants in GPa (atoms relaxed under strains of about 2%): C₁₁ = 147, C₁₂ = 82.6, C₄₄ = 48.5.", "A polycrystal, by Hill's mean: bulk modulus 104 GPa, shear modulus 41.0 GPa, Young's modulus 109 GPa, Poisson's ratio 0.33.", "The strained cells have a Gaussian smearing of 0.1 eV, on a k-mesh whose supercell is about 100 Å across. A Gaussian smearing of 0.1 eV, as here, can hide a softness that comes from flat bands at the Fermi level, and this calculation tests neither that width nor its k-mesh."]}, "run_times": {"this_calculation": ["Our DFT code, r²SCAN relaxation in a fixed cell for the elastic constants, 2 runs (6 atoms, 21×21×21 k-mesh): 84 s (2 steps) and 5.2 min (3 steps) on 16 vCPUs (Intel Xeon)."]}}